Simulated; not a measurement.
{"formula": "K2UI2Cl4", "space_group": "C2/m", "property": "refractive index and optical absorption", "method": {"name": "r²SCAN+U by independent particles, moved to HSE06's gap, without excitons, local fields, phonons or spin–orbit coupling", "program": "dft", "known_error": "We have no test on magnets, and in our tests on 54 other crystals with direct gaps over 1.2 eV, it missed the refractive index measured below the gap by 3% on average."}, "notes": ["Spin–orbit coupling, which is left out, splits a partly filled f shell, and may change the gap and this spectrum markedly.", "The onsets share the error of HSE06's gap. We have no test on such magnets, and in our tests on four magnetic dioxides of actinides HSE06 missed the measured gap by 0.3 eV on average.", "The remaining notes are on the crystal's structure and ground state.", "The ground state's moments on uranium are the spins alone, without the orbital moments that spin–orbit coupling brings. The real moments on uranium, and their order, may be quite different, or they may vanish.", "In our tests on UO₂, CeO₂ and CeF₃, the gap in r²SCAN+U was about 1 to 3 eV too narrow (against the measured gaps in Chen and Kaltsoyannis, J. Phys. Chem. C 126, 11426, 2022; Lukens et al., Chemical Science, 2023; and Itoh et al., Journal of Luminescence, 2009).", "With spin–orbit coupling a gap in r²SCAN+U is usually too narrow, so it needn't be nearer the real one than the gap without.", "r²SCAN+U can choose the wrong magnetic order, or give one to a crystal that really has none."], "caution": "The crystal's structure or ground state is in some doubt; see the notes after the results.", "structure": {"cell": {"a": 13.416, "b": 7.419, "c": 8.12, "beta": 123.46}, "sites": [["K", "4i", 0.2462, 0, 0.79], ["U", "2a", 0, 0, 0], ["I", "4i", 0.2574, 0, 0.3602], ["Cl", "8j", 0.0631, 0.2463, 0.844]], "relaxed_in": "r²SCAN+U (U = 1 eV on uranium)", "starting_structure": "a calculated one from the Alexandria database"}, "values": {"refractive_index_at_long_wavelengths": 1.73, "electronic_permittivity": 3.01, "refractive_index_at_589_nm": 1.77, "refractive_index_at_589_nm_by_polarisation": {"along b": 1.75, "at 16° from c": 1.75, "at 49° from a": 1.83}, "birefringence_at_long_wavelengths": 0.066, "birefringence_at_589_nm": 0.081, "abbe_number": 24, "onset_of_direct_absorption_at_1_per_μm_eV": 3.38, "onset_above_band_gap_eV": 0.55, "onset_of_direct_absorption_at_10_per_μm_eV": 5.23, "direct_absorption_at_589_nm_per_μm": 0, "efficiency_of_an_ideal_solar_cell_0.5_μm_thick_by_direct_absorption_percent": 1.5}, "ground_state": {"method": "r²SCAN+U", "program": "dft", "energy_above_hull_meV_per_atom": 9, "magnetic_order": "ferromagnetic", "kind_of_order_is_decided_in_this_method": false}, "notes_on_the_results": {"notes": ["Every transition is moved up by 1.29 eV, which makes the least direct gap 2.89 eV, as in HSE06. The band gap in HSE06 is 2.83 eV, and without phonons nothing is absorbed between the two.", "The transition across r²SCAN+U's least direct gap, at Γ, is forbidden or nearly so: its Kane energy 2|p|²/m is under 0.01 eV. The first transition at that point whose mean Kane energy is 1 eV or more lies 2.39 eV higher.", "Direct absorption that is under 1 per μm, but can still matter in a thick piece, begins at the least direct gap of 2.89 eV.", "The polarisations' onsets lie close together: their spread, from where one reaches 1 per μm to where all do, is 0.07 eV.", "Up to 10 eV, the mean ε₂, smoothed by 0.1 eV, has 6 peaks, of which the lowest in energy and the most prominent are 0.45 at 4.0 eV, 2.2 at 5.5 eV, 2.3 at 7.0 eV and 4.8 at 8.3 eV.", "Sunlight (AM1.5G) offers 2.9 mA/cm² above the band gap of 2.83 eV, of which a film 500 nm thick on a mirror, with no reflection at its front, absorbs 0.7 by direct transitions. With only the radiative loss of a perfect absorber with that gap, a film's efficiency would be 1.5%.", "In a magnet one shift for all transitions is crude, and those within an ion's own shell, which colour many such crystals, are missing. With uranium, spin–orbit coupling could lower the edge by anything from almost nothing to about 1.2 eV, and no value from this spectrum is corrected for that. If p, d or f levels of uranium and I form a band edge, spin–orbit coupling mixes them, which can brighten a weak or forbidden transition, though not one that parity forbids. r²SCAN+U misplaces the f levels of uranium, so the transitions from or to them are unreliable.", "The remaining notes are on the crystal's structure and ground state.", "The magnetic order is undecided, since the lowest states are too close to rank with confidence. The spins lie 7.4 Å or more apart and hardly couple, so they would be paramagnetic at all but the lowest temperatures.", "The gap depends on the order: in r²SCAN+U and on the same k-points, another state, with opposed spins and no net moment, has a gap that is 0.08 eV wider."]}, "run_times": {"this_property": ["HSE06 single point with band energies, 2 runs (9 atoms, 3×3×3 k-mesh, bands at 6 k-points, spin-polarised): 8.4 to 10 min each on 16 vCPUs (Intel Xeon).", "PBEsol+U single point, 2 runs (9 atoms, 2×2×2 k-mesh, spin-polarised): 7 to 43 s each on 4 vCPUs (AMD EPYC).", "PBEsol+U search for the lowest filling of the orbitals (9 atoms, 2×2×2 k-mesh, spin-polarised, light settings): 83 s on 4 vCPUs (AMD EPYC).", "r²SCAN+U single point with independent-particle optics, 2 runs (9 atoms, 128 k-points, spin-polarised): 79 s (1 k-point for the optics, 32 empty bands) and 7.3 min (70 empty bands, k·p interpolation between the k-points) on 16 vCPUs (Intel Xeon).", "Together these used 7.4 vCPU-hours."]}}